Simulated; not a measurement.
{"formula": "Tl3ScF6", "space_group": "Fm-3m", "property": "phonon spectrum", "method": {"name": "harmonic phonons by finite displacements in r²SCAN", "program": "Our DFT code for the forces and phonopy 4.13 for the interpolation, with our own scripts for the force constants and sums", "known_error": "In our tests of r²SCAN, 11 of 136 crystals with a measured structure had an imaginary mode, and in 7 crystals whose lowest mode was at 20i to 73i cm⁻¹, VASP's lay within 9 cm⁻¹ of it."}, "notes": ["The force constants are from frozen waves at 8 distinct wavevectors, on a superlattice that is at least 26 Å across.", "The LO–TO splitting is from Born charges and ε∞ found by perturbation theory in our DFT code with r²SCAN.", "The optical frequencies at Γ are without the shift of the longitudinal modes.", "The zone's boundary is listed only where a wave doubles the cell.", "The dispersion's lines are in the reciprocal axes of the conventional cell, and run from Γ up to the wave that doubles the primitive cell. A point with * is interpolated, which is least sure for the lowest branches, and can make a real mode imaginary. At ζ = 0 the longitudinal modes have their shift for that direction.", "A negative frequency is an imaginary one.", "The vibrations are calculated without spin–orbit coupling, which can shift them with such heavy atoms.", "The remaining notes are on the crystal's structure and ground state.", "The gap of a halide in r²SCAN is typically 25 to 35% too narrow, by our tests.", "With spin–orbit coupling a gap in r²SCAN is usually too narrow, so it needn't be nearer the real one than the gap without."], "caution": "Some of these results are doubtful; see the notes after them.", "structure": {"cell": {"a": 9.208}, "sites": [["Tl", "4a", 0, 0, 0], ["Tl", "8c", 0.25, 0.25, 0.25], ["Sc", "4b", 0.5, 0.5, 0.5], ["F", "24e", 0.282, 0, 0]], "relaxed_in": "r²SCAN", "starting_structure": "a calculated one from the Materials Cloud three-dimensional crystals database, as copied in the data set Massive Atomic Diversity"}, "values": {"has_imaginary_modes": true, "most_imaginary_frequency_cm-1": -102, "most_imaginary_at": "L", "highest_frequency_cm-1": 536, "optical_frequencies_at_gamma_cm-1": [-101, -101, -101, -55, -55, -55, -24, -24, -24, 59, 59, 59, 69, 69, 69, 176, 176, 176, 226, 226, 226, 409, 409, 446, 446, 446, 529], "highest_longitudinal_frequency_at_gamma_cm-1": 533, "frequencies_at_zone_boundary_cm-1": {"L": [-102, -102, -98, -48, -48, -20, -20, -4, 19, 44, 44, 54, 69, 69, 75, 76, 76, 106, 174, 174, 198, 236, 236, 256, 380, 380, 468, 468, 516, 534], "X": [-99, -91, -91, -65, -65, -27, -17, -13, -13, 22, 22, 47, 62, 62, 70, 70, 72, 77, 175, 175, 210, 232, 232, 261, 409, 445, 445, 446, 455, 523]}, "dispersion_cm-1": {"(ζ, 0, 0)": {"ζ = 0": [-101, -101, -101, -55, -55, -24, -24, -24, 0, 0, 0, 45, 59, 59, 59, 69, 69, 125, 176, 176, 176, 226, 226, 227, 409, 409, 446, 446, 529, 533], "ζ = 1/2": [-100, -99, -99, -56, -56, -26, -26, -20, 20, 20, 38, 63, 63, 66, 67, 70, 70, 96, 174, 174, 193, 229, 229, 250, 401, 409, 445, 445, 521, 526], "ζ = 1": [-99, -91, -91, -65, -65, -27, -17, -13, -13, 22, 22, 47, 62, 62, 70, 70, 72, 77, 175, 175, 210, 232, 232, 261, 409, 445, 445, 446, 455, 523]}, "(ζ, ζ, 0)": {"ζ = 0": [-101, -101, -101, -55, -55, -24, -24, -24, 0, 0, 0, 45, 59, 59, 59, 69, 69, 125, 176, 176, 176, 226, 226, 227, 409, 409, 446, 446, 529, 533], "ζ = 1/3*": [-101, -101, -99, -50, -47, -31, -30, -21, 21, 28, 35, 59, 60, 66, 69, 70, 71, 111, 176, 178, 185, 232, 232, 243, 386, 406, 447, 463, 521, 533], "ζ = 1/2": [-101, -101, -97, -46, -45, -30, -27, -16, 18, 23, 44, 60, 69, 70, 70, 73, 75, 93, 176, 183, 187, 236, 240, 251, 380, 406, 447, 468, 519, 521], "ζ = 1": [-99, -91, -91, -65, -65, -27, -17, -13, -13, 22, 22, 47, 62, 62, 70, 70, 72, 77, 175, 175, 210, 232, 232, 261, 409, 445, 445, 446, 455, 523]}, "(ζ, ζ, ζ)": {"ζ = 0": [-101, -101, -101, -55, -55, -24, -24, -24, 0, 0, 0, 45, 59, 59, 59, 69, 69, 125, 176, 176, 176, 226, 226, 227, 409, 409, 446, 446, 529, 533], "ζ = 1/4": [-102, -102, -99, -50, -50, -26, -26, -24, 29, 29, 29, 54, 57, 67, 67, 71, 71, 118, 175, 175, 188, 231, 231, 241, 392, 392, 459, 459, 520, 536], "ζ = 1/2": [-102, -102, -98, -48, -48, -20, -20, -4, 19, 44, 44, 54, 69, 69, 75, 76, 76, 106, 174, 174, 198, 236, 236, 256, 380, 380, 468, 468, 516, 534]}}, "density_of_states": {"bin_width_cm-1": 40, "percent_of_modes": [8, 22, 3, 0, 10, 6, 5, 0, 0, 4, 3, 7, 3, 3], "percent_imaginary": 27.2}, "mean_frequency_cm-1": null, "zero_point_energy_meV_per_atom": null, "vibrational_entropy_J_per_K_mol_atoms": null, "isochoric_heat_capacity_J_per_K_mol_atoms": null}, "ground_state": {"method": "r²SCAN", "program": "our DFT code", "energy_above_hull_meV_per_atom": 51, "magnetic_order": "none"}, "notes_on_the_results": {"notes": ["There are imaginary modes at 8 of the 8 wavevectors that were calculated. The lowest calculated mode is 102i cm⁻¹ at L. It has 98% of its kinetic energy on F. F moves furthest. So the crystal would distort at 0 K, unless zero-point motion prevents it. Heat can make such a structure stable, which harmonic phonons can't show.", "The sums over the modes don't count as values, since they need every mode to be real. With every imaginary mode, which is 27.2% of all, taken as a real one of the same size, the sums over the zone give a mean frequency of 168 cm⁻¹, a zero-point energy of 31.3 meV per atom, and at 298 K an entropy of 43.7 and a heat capacity of 22.8 J/(K·mol of atoms). The lowest gap in the spectrum runs from 125 to 174 cm⁻¹.", "The remaining notes are on the crystal's structure and ground state.", "The crystal lies 51 meV per atom above another structure of this formula, one from our own calculations in space group C2/c."]}, "run_times": {"this_property": ["Our DFT code, r²SCAN single point, 13 runs: from 7 s (10 atoms, 4×4×4 k-mesh) to 36 s (20 atoms, 32 k-points) on 4 vCPUs (AMD EPYC), summing to 5.1 min.", "Our DFT code, r²SCAN single point, 27 runs (40 atoms, 16 k-points): 15 to 24 s each on 16 vCPUs (AMD EPYC), summing to 8.3 min.", "Our DFT code, r²SCAN DFPT permittivity and Born charges with their ground state (10 atoms, 4×4×4 k-mesh, further k-points of its own for the field's response): 17 s on 4 vCPUs (AMD EPYC).", "phonopy, phonon spectrum and thermal properties from given force constants (10 atoms): 3 s on 4 vCPUs (AMD EPYC).", "phonopy, phonon density of states from given force constants (10 atoms): 4 s on 4 vCPUs (AMD EPYC).", "phonopy, phonon dispersion from given force constants (10 atoms): 2 s on 4 vCPUs (AMD EPYC).", "Together these used 2.6 vCPU-hours."]}}